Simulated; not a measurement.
{"formula": "Ti2TaB", "space_group": "Cmcm", "property": "orbital make-up of the electronic states", "method": {"name": "r²SCAN, with Löwdin's projections of the states", "program": "our DFT code", "known_error": "In our tests on 61 crystals, our DFT code and VASP agreed within 0.05 eV on a centre and 1 point on a share nine times in ten, but another choice of orbitals often changes a share by 10 to 60% of itself, and typically moves a centre by 0.1 eV, or by 0.3 for an early metal's d and 0.7 for a metal's p."}, "notes": ["Our DFT code projects the states on free atoms' orbitals, made orthogonal by Löwdin's method, and our own script averages over energy, so counts and shares are approximate.", "A shell's centre is the mean energy of the middle 80% of its filled states, over all its element's atoms, and its marks are the means around their 10% and 90% points. Its count includes its share of the bonds, so a formally empty shell has one too.", "Energies are from the Fermi level, and states are counted down to −17 eV. A shell may have gaps between its marks, so its centre is a mean and needn't be a level. Weight in a distant band can pull a mark far out, and the centre too.", "Densities of states are of both spins, and are converged to about 5%, except beside narrow peaks and in dips. Those at the Fermi level are averaged over about 0.1 eV, so beside a steep edge they take in its tail.", "The rest of the states lies in shells that aren't named, such as most elements' outer s, or in no orbital, as between the atoms. Most metals' empty p shells aren't projected on, so their neighbours' counts and shares take in part of that weight.", "These states are calculated without spin–orbit coupling, which would split Ta 5d."], "values": {"filled_shells": {"Ti 3d": {"electrons_per_atom": 2.8, "centre_eV": -1.55, "lower_mark_eV": -4.1, "upper_mark_eV": -0.3}, "Ta 5d": {"electrons_per_atom": 4.0, "centre_eV": -1.82, "lower_mark_eV": -4.4, "upper_mark_eV": -0.5}, "B 2p": {"electrons_per_atom": 2.8, "centre_eV": -2.55, "lower_mark_eV": -4.4, "upper_mark_eV": -0.8}}, "states_at_the_fermi_level_per_eV_per_atom": 0.83, "mean_states_per_eV_per_atom_in_ranges_from_the_fermi_level": {"−1.5 to 0 eV": 1.06, "−0.3 to 0 eV": 0.73, "0 to 0.3 eV": 0.8, "0 to 1.5 eV": 0.78}, "shares_at_the_fermi_level_percent": {"Ti 3d": 67, "Ta 5d": 21, "B 2p": 4, "the rest": 8}, "states_at_the_fermi_level_per_eV_per_atom_of_its_element": {"Ti 3d": 1.12, "Ta 5d": 0.68, "B 2p": 0.14}}, "structure": {"cell": {"a": 3.23, "b": 9.506, "c": 7.388}, "sites": [["Ti", "8f", 0, 0.1425, 0.0532], ["Ta", "4c", 0, 0.4265, 0.25], ["B", "4c", 0, 0.7395, 0.25]], "relaxed_in": "r²SCAN", "starting_structure": "a calculated one from the Alexandria database"}, "ground_state": {"method": "r²SCAN", "program": "our DFT code", "energy_above_hull_meV_per_atom": 90, "magnetic_order": "none"}, "notes_on_the_results": {"notes": ["Within 1.5 eV of the Fermi level the density of states, per eV and atom and averaged over about 0.1 eV, is highest (1.58) at −1.30 eV. It stays above half of that from −1.53 to −0.78 eV, which reaches beyond those 1.5 eV. Within 1.5 eV of the Fermi level it is lowest (0.55) at +0.60 eV."]}, "run_times": {"this_property": ["Our DFT code, r²SCAN single point with density of states (8 atoms, 720 k-points, 3,969-point k-mesh for the density of states): 16 s on 16 vCPUs (AMD EPYC)."]}}